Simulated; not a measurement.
{"formula": "BaY2CuO5", "space_group": "Pnma", "property": "the electronic and static permittivities, Born charges and optical vibrations at Γ", "method": {"name": "the dielectric response, starting from the crystal as relaxed in RPBE", "program": "our DFT code", "run_in": "RPBE", "as_run": ["Our DFT code calculated the response to a field and the vibrations at Γ by perturbation theory in RPBE, for the relaxed crystal, in its magnetic order and averaged over that order's domains."], "by_quantity": ["birefringence: RPBE, of the electrons alone, at long wavelengths; in size", "refractive index: RPBE, of the electrons alone, at long wavelengths"], "in_general": "Perturbation theory gives the electronic permittivity and, except in most magnets, the Born charges. Where it can't take the ground state's functional, another stands in. Harmonic vibrations give the ions' part. Against measurements, r²SCAN's electronic permittivity was typically 5% off (HSE06's 2%), at worst 31% high or 66% low, and the top frequency 3%. Across 120 crystals, r²SCAN's static permittivity was typically 4% off below 20, and 21% above. Our DFT code gives the electrons' response and force constants. A repeat uses VASP. Our own scripts take slopes where runs give only forces or Berry phases, impose symmetry and sum rules, find the modes, and apply Gonze and Lee's formulas.", "caveats": ["In our tests r²SCAN's ε∞ was 7% above measurement in GaAs, but 29% in Cu₂O, whose band edge has d states."]}, "notes": ["Our DFT code calculated the response to a field and the vibrations at Γ by perturbation theory in RPBE, for the relaxed crystal, in its magnetic order and averaged over that order's domains."], "caution": "Some of these results are doubtful; see the notes after them.", "structure": {"cell": {"a": 12.342, "b": 5.748, "c": 7.35}, "sites": [["Ba", "4c", 0.0952, 0.25, 0.0656], ["Y", "4c", 0.2144, 0.25, 0.6105], ["Y", "4c", 0.4269, 0.25, 0.8951], ["Cu", "4c", 0.3382, 0.25, 0.2768], ["O", "4c", 0.4023, 0.25, 0.5863], ["O", "8d", 0.0697, 0.5054, 0.6574], ["O", "8d", 0.2289, 0.0039, 0.3537]], "relaxed_in": "RPBE", "starting_structure": "a measured one from the Crystallography Open Database"}, "values": {"electronic_permittivity": 6.01, "static_permittivity": 25.5, "refractive_index": 2.452, "birefringence": 0.434, "lowest_optical_vibration_at_Γ_in_cm⁻¹": 53, "highest_vibration_at_Γ_without_the_longitudinal_shift_in_cm⁻¹": 553, "highest_vibration_at_Γ_with_the_longitudinal_shift_in_cm⁻¹": 555}, "notes_on_the_results": {"notes": ["Electronic permittivity ε∞, with the ions held: 6.41 along a, 6.86 along b and 4.78 along c, with a mean of 6.01. Well below the gap and above the vibrations, the mean gives a refractive index of 2.452, and the birefringence is 0.434. In RPBE, whose gaps are usually too narrow, the least direct gap is only 0.90 eV, so the index and the figures that follow from it may be too large. In our tests r²SCAN's ε∞ was 7% above measurement in GaAs, but 29% in Cu₂O, whose band edge has d states.", "Born charges in e, as means over directions, with their range over an element's sites: Ba +2.83, Y +3.65 to +4.17, Cu +1.51, O −2.64 to −2.38.", "Static permittivity, with the ions free and the cell held: 23.4 along a, 26.6 along b and 26.3 along c, with a mean of 25.5. Of the 19.4 that the ions add to the mean, 2.93 comes from the vibration at 77 cm⁻¹ (kinetic energy 71% Ba, 12% O and 11% Y), 1.84 from that at 269 cm⁻¹ (56% Y and 38% O) and 1.71 from that at 76 cm⁻¹ (46% Ba and 39% O). The polar vibrations' mean frequency, weighted by what each adds and taken over inverse squares, is 123 cm⁻¹.", "Optical vibrations at Γ, without the longitudinal shift, run from 53 to 553 cm⁻¹, and number 105. The lowest one's kinetic energy is 87% Ba, and the highest one's 100% O. With the field that a long polar wave brings, the highest frequency in any direction is 555 cm⁻¹."], "on_the_method": {"caveats": ["In RPBE, whose gaps are usually too narrow, the least direct gap is only 0.90 eV, so the index and the figures that follow from it may be too large."]}}, "run_times": {"this_calculation": ["Our DFT code, RPBE DFPT Γ-point phonons, permittivity and Born charges with their ground state (72 atoms, 32 k-points, 144-point k-mesh for the field's response in a reduced basis, spin-polarised): 12 h on 32 vCPUs (AMD EPYC)."]}}